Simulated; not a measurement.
{"material": "amorphous SiO₂/largely crystalline HfO₂ with an oxide layer of 50% Be and 50% V, at 10.9×10¹⁴ cations/cm²", "family": "thinner and thicker dipole layers between amorphous silica and largely crystalline hafnia", "design": {"dopant": "V", "codopant": "Be", "share": 50, "cations": 12}, "added_cations_1e14_per_cm2": {"Be": 5.44, "V": 5.44}, "method": "Learned potentials made this structure. NEP89 quenched the two films, and PET-MAD relaxed them, and then, with every mass set to 25 u, melted the middle of the stack at 5000 K, held it at 3200 K for 4.5 ps, cooled it to 1400 K in 9 ps and then to 100 K, and relaxed it. r²SCAN at 500 eV (PAW, Γ point, dipole correction) then relaxed it for up to 12 steps, towards 0.12 eV/Å. Atoms tagged 0 stayed where the potentials put them, and those tagged 2 moved as one body. The undoped stacks' and crystalline oxides' values were calculated beforehand in the DFT code, with the same PAW files. A threshold shift is the vacuum step of a blank, which is the same stack with a layer of HfO₂, less this stack's. The blank's layer has as many cations as this one. What HSE06 adds to the blank is taken from a blank with eight. No cell was tested for whether bonds still join the silica to the hafnia.", "check_against_measurements": "At this dose the method failed its check. With La, Al and Y, mean shifts from the blank were 0.37 V off, where predicting no shift gives 0.29, though the three came out in the measured order. From the stack with no layer, which wasn't the check's zero, they were 0.20 V off. The measured values were interpolated or scaled from other doses, and the other elements and quantities are unchecked at this one. No measured shift was compared for Be. No measured shift was compared for V.", "limits": "There is no silicon channel, gate metal or fixed charge, and the layer was put at the interface by hand. The potentials have no explicit long-range electrostatics. PET-MAD's energies favour large dipoles more than r²SCAN's do, so it probably exaggerates differences between layers. The slab's free faces can set its gap. The melt's height is fixed by an assumed volume for each oxide, which the added thickness mostly repeats.", "note": "This is one small glass. Its step scatters from glass to glass by 0.6 to 1.2 V, depending on the layer, so only the mean of many is a prediction. A state's shares are as the DFT code divides it among the atoms, and another division would give other shares.", "zero_of_the_shifts": "The blank only adds HfO₂ to HfO₂, which should shift nothing, yet its vacuum step lies 0.41 ± 0.05 V from that of the stack with no layer, for an unknown cause. So the zero of these shifts is unsure by about that much, and those from the blank were mostly more negative than the measured ones. This layer's mean shift is negative from the blank and positive from the stack with no layer, so the calculation doesn't show which way it moves a threshold.", "threshold_shift_of_all_cells_V": {"mean": -0.042, "standard_error": 0.078, "cells": 124, "mean_from_the_stack_with_no_layer": 0.357}, "r2SCAN": {"vacuum_step_hafnia_less_silica_eV": -1.787, "slab_gap_eV": 1.855, "highest_filled_state_shares": {"Si": 0.03, "O": 0.94, "Hf": 0.0, "Be": 0.02, "V": 0.01}, "lowest_empty_state_shares": {"Si": 0.0, "O": 0.21, "Hf": 0.01, "Be": 0.02, "V": 0.76}, "threshold_shift_V": 0.524, "largest_force_left_eV_per_angstrom": 0.088, "dopants": {"Be": {"effective_coordination_number": 2.86, "oxygen_bond_angstrom": 1.546, "share_of_its_oxygens_on_Si": 0.43, "share_of_its_oxygens_on_Hf": 0.14}, "V": {"effective_coordination_number": 3.82, "oxygen_bond_angstrom": 1.72, "share_of_its_oxygens_on_Si": 0.09, "share_of_its_oxygens_on_Hf": 0.5}}, "Si_O_Si_bridges": 44, "oxygens_on_one_Si": 8, "O_O_bonds": 0}, "structure_from_the_learned_potentials": {"cell_angstrom": [10.5, 10.5, 30.0], "elements": "Si Si O O Si O Si O Si Si O O O O O O Si O O Si O O Si O O O O O Si O O O O Si O O Si Si O O Si O Si Si O O Si Si O O O O O O Si O O O O O O O Si O O Si O Si Si O O Si O O O Hf Hf O Hf Hf O Hf Hf O O O O O O Hf O O O O O O O O O Hf Hf O O O Hf Hf O O O Hf O O O O Hf O Hf O O Hf Hf O Hf Hf Hf Hf O O O O O Hf O Hf O O O O O Hf O O O Hf O O O Be O V V O O O V V Be O O O Be Be O Be O O O O Be O O V O O O V O", "tags": "101011110001111000100001101100000001100111100011101010011100011000010001112212221112122122111221222121121112122221211122121121211122221121211122111111111111111111111111111111111", "positions_angstrom": [[9.368, 2.839, 11.375], [3.743, 7.962, 6.224], [0.035, 6.574, 11.507], [6.683, 7.696, 8.12], [9.034, 6.063, 11.232], [1.584, 7.778, 9.772], [5.288, 9.719, 11.861], [2.687, 5.562, 9.221], [7.82, 4.75, 7.278], [2.595, 2.684, 7.554], [5.491, 1.182, 6.391], [1.466, 8.558, 12.417], [5.614, 6.151, 13.352], [4.788, 10.422, 13.207], [4.077, 9.392, 10.78], [7.615, 5.301, 8.796], [2.109, 6.927, 8.534], [10.08, 1.79, 8.39], [5.962, 6.469, 10.561], [6.416, 6.373, 9.004], [4.412, 10.348, 8.353], [3.906, 3.559, 7.873], [4.159, 0.345, 6.817], [6.323, 0.241, 11.165], [6.188, 8.421, 12.194], [9.396, 4.462, 7.114], [5.338, 2.487, 12.455], [3.903, 1.42, 10.494], [6.806, 7.455, 6.508], [1.114, 6.364, 7.402], [6.284, 1.548, 8.887], [2.072, 2.208, 8.99], [2.573, 7.153, 5.372], [4.028, 4.717, 8.994], [5.128, 5.672, 8.341], [0.236, 2.054, 10.86], [8.943, 8.672, 9.587], [6.64, 1.864, 7.322], [7.368, 5.939, 6.252], [2.87, 3.14, 12.211], [0.721, 8.005, 11.113], [9.193, 4.429, 11.021], [7.241, 0.833, 10.027], [9.496, 8.738, 6.58], [3.752, 9.564, 5.924], [1.523, 3.654, 6.881], [0.665, 9.161, 13.725], [0.818, 1.386, 9.5], [4.51, 4.015, 10.369], [0.493, 5.216, 5.185], [7.916, 6.308, 12.378], [6.892, 3.44, 7.045], [8.174, 1.986, 10.7], [9.544, 8.254, 8.141], [1.056, 6.641, 5.81], [8.453, 7.201, 10.138], [8.048, 10.021, 9.433], [1.787, 0.007, 9.681], [3.296, 7.754, 7.789], [2.926, 1.389, 6.663], [8.011, 1.134, 6.924], [9.888, 8.28, 14.103], [4.256, 2.75, 11.323], [10.473, 7.84, 5.627], [5.292, 7.533, 5.892], [9.605, 1.288, 6.896], [10.063, 10.273, 6.515], [3.491, 0.03, 9.766], [0.107, 3.94, 6.176], [7.954, 8.522, 6.038], [10.096, 2.412, 5.788], [6.347, 6.81, 12.103], [3.073, 0.28, 16.72], [8.505, 9.337, 20.872], [1.83, 4.077, 22.998], [8.55, 0.576, 24.38], [6.865, 2.246, 19.182], [4.548, 7.581, 22.805], [3.303, 0.578, 24.39], [5.964, 2.327, 23.28], [6.815, 9.066, 17.323], [1.489, 9.151, 19.387], [4.606, 1.599, 16.766], [9.801, 4.08, 22.794], [5.178, 0.989, 18.781], [9.8, 0.579, 22.798], [4.599, 2.331, 24.756], [5.716, 9.447, 21.086], [4.549, 0.582, 22.802], [0.717, 5.828, 23.28], [3.241, 2.362, 20.715], [1.53, 5.39, 17.145], [8.388, 5.596, 20.632], [9.798, 7.579, 22.795], [1.829, 7.58, 23.0], [6.005, 0.539, 15.758], [9.847, 2.33, 24.754], [7.407, 9.329, 24.804], [7.407, 5.824, 24.809], [7.033, 9.247, 19.442], [5.964, 9.328, 23.282], [8.014, 2.32, 15.207], [6.221, 2.806, 17.204], [2.156, 2.328, 24.815], [9.505, 7.503, 20.672], [9.624, 0.639, 20.545], [2.549, 7.347, 20.162], [2.158, 9.328, 24.814], [0.344, 2.293, 21.2], [3.302, 7.578, 24.392], [7.079, 0.578, 22.988], [4.549, 4.085, 22.804], [1.829, 0.578, 23.002], [0.5, 9.216, 21.178], [0.716, 2.328, 23.284], [8.48, 2.52, 20.361], [6.758, 5.996, 19.413], [5.432, 5.954, 21.129], [9.848, 9.324, 24.754], [8.553, 7.574, 24.381], [9.791, 3.987, 20.693], [7.406, 2.325, 24.803], [4.315, 0.786, 20.699], [4.334, 7.815, 20.724], [0.715, 9.327, 23.283], [1.525, 5.855, 19.247], [7.079, 4.078, 22.99], [0.242, 7.545, 19.088], [6.012, 4.08, 19.481], [0.12, 4.378, 18.905], [7.076, 7.576, 22.996], [3.302, 4.078, 24.391], [9.848, 5.825, 24.751], [8.552, 4.075, 24.379], [0.49, 5.786, 21.115], [4.108, 2.059, 14.678], [4.599, 5.829, 24.766], [3.264, 9.677, 20.231], [2.156, 5.828, 24.811], [4.424, 3.972, 20.707], [8.07, 7.572, 19.191], [5.535, 7.66, 19.175], [4.601, 9.33, 24.761], [5.962, 5.826, 23.287], [9.478, 6.07, 16.778], [6.796, 5.443, 17.461], [7.175, 7.672, 14.97], [7.483, 0.927, 15.255], [1.419, 2.341, 14.266], [6.39, 9.126, 15.752], [10.174, 4.667, 16.953], [3.185, 4.883, 19.552], [7.885, 9.946, 14.922], [4.619, 8.719, 15.742], [7.292, 4.092, 16.551], [2.978, 9.172, 16.192], [4.968, 1.392, 13.46], [2.896, 4.628, 14.662], [3.496, 3.269, 17.039], [7.251, 4.85, 15.032], [0.275, 1.629, 13.421], [8.499, 8.557, 14.541], [0.354, 0.235, 19.08], [6.633, 6.189, 14.491], [10.11, 3.92, 15.422], [2.408, 8.407, 17.568], [10.076, 9.084, 10.669], [1.828, 9.034, 14.924], [9.091, 3.091, 14.498], [4.192, 5.902, 16.702], [7.932, 0.505, 19.057], [2.856, 3.053, 13.927], [9.593, 2.661, 13.009], [0.276, 0.175, 13.459], [5.856, 2.171, 21.088], [3.069, 4.826, 16.438], [8.658, 3.648, 17.542]]}, "structure_after_r2SCAN": {"cell_angstrom": [10.5, 10.5, 30.0], "elements": "Si Si O O Si O Si O Si Si O O O O O O Si O O Si O O Si O O O O O Si O O O O Si O O Si Si O O Si O Si Si O O Si Si O O O O O O Si O O O O O O O Si O O Si O Si Si O O Si O O O Hf Hf O Hf Hf O Hf Hf O O O O O O Hf O O O O O O O O O Hf Hf O O O Hf Hf O O O Hf O O O O Hf O Hf O O Hf Hf O Hf Hf Hf Hf O O O O O Hf O Hf O O O O O Hf O O O Hf O O O Be O V V O O O V V Be O O O Be Be O Be O O O O Be O O V O O O V O", "tags": "101011110001111000100001101100000001100111100011101010011100011000010001112212221112122122111221222121121112122221211122121121211122221121211122111111111111111111111111111111111", "positions_angstrom": [[9.302, 2.836, 11.353], [3.743, 7.962, 6.224], [-0.032, 6.558, 11.478], [6.683, 7.696, 8.12], [8.963, 6.052, 11.218], [1.575, 7.767, 9.783], [5.263, 9.716, 11.858], [2.688, 5.563, 9.224], [7.82, 4.75, 7.278], [2.595, 2.684, 7.554], [5.491, 1.182, 6.391], [1.32, 8.537, 12.45], [5.46, 6.16, 13.266], [4.77, 10.408, 13.215], [4.046, 9.397, 10.786], [7.615, 5.301, 8.796], [2.109, 6.927, 8.534], [10.08, 1.79, 8.39], [5.907, 6.49, 10.532], [6.416, 6.373, 9.004], [4.412, 10.348, 8.353], [3.906, 3.559, 7.873], [4.159, 0.345, 6.817], [6.299, 0.235, 11.164], [6.171, 8.423, 12.183], [9.396, 4.462, 7.114], [5.301, 2.473, 12.456], [3.889, 1.422, 10.486], [6.806, 7.455, 6.508], [1.114, 6.364, 7.402], [6.284, 1.548, 8.887], [2.072, 2.208, 8.99], [2.573, 7.153, 5.372], [4.028, 4.717, 8.994], [5.128, 5.672, 8.341], [0.201, 2.071, 10.87], [8.902, 8.664, 9.568], [6.64, 1.864, 7.322], [7.368, 5.939, 6.252], [2.828, 3.157, 12.164], [0.667, 7.985, 11.096], [9.141, 4.42, 11.004], [7.212, 0.809, 10.015], [9.496, 8.738, 6.58], [3.752, 9.564, 5.924], [1.523, 3.654, 6.881], [0.424, 9.133, 13.696], [0.807, 1.402, 9.507], [4.519, 4.014, 10.365], [0.493, 5.216, 5.185], [7.828, 6.274, 12.351], [6.892, 3.44, 7.045], [8.146, 1.966, 10.659], [9.544, 8.254, 8.141], [1.056, 6.641, 5.81], [8.392, 7.208, 10.133], [8.005, 10.004, 9.408], [1.767, 0.016, 9.69], [3.296, 7.754, 7.789], [2.926, 1.389, 6.663], [8.011, 1.134, 6.924], [9.628, 8.27, 14.054], [4.244, 2.752, 11.313], [10.473, 7.84, 5.627], [5.292, 7.533, 5.892], [9.605, 1.288, 6.896], [10.063, 10.273, 6.515], [3.476, 0.033, 9.76], [0.107, 3.94, 6.176], [7.954, 8.522, 6.038], [10.096, 2.412, 5.788], [6.275, 6.811, 12.07], [2.81, 0.214, 16.72], [8.168, 9.438, 20.774], [1.476, 4.178, 22.891], [8.196, 0.677, 24.273], [6.626, 2.383, 18.999], [4.194, 7.682, 22.698], [2.949, 0.679, 24.283], [5.61, 2.428, 23.172], [6.524, 9.086, 17.241], [1.161, 9.249, 19.285], [4.281, 1.612, 16.692], [9.447, 4.181, 22.687], [4.939, 1.07, 18.668], [9.446, 0.68, 22.691], [4.245, 2.432, 24.649], [5.38, 9.538, 20.991], [4.195, 0.682, 22.695], [0.363, 5.929, 23.173], [2.929, 2.442, 20.572], [1.135, 5.386, 17.06], [8.041, 5.678, 20.503], [9.444, 7.68, 22.688], [1.475, 7.681, 22.893], [5.723, 0.541, 15.743], [9.493, 2.431, 24.647], [7.053, 9.43, 24.697], [7.053, 5.925, 24.702], [6.701, 9.368, 19.35], [5.61, 9.429, 23.175], [7.705, 2.29, 15.136], [5.801, 2.96, 17.025], [1.803, 2.429, 24.708], [9.16, 7.592, 20.56], [9.304, 0.728, 20.431], [2.184, 7.45, 20.113], [1.804, 9.43, 24.707], [0.006, 2.385, 21.1], [2.948, 7.679, 24.285], [6.725, 0.679, 22.881], [4.195, 4.186, 22.697], [1.475, 0.679, 22.895], [0.169, 9.33, 21.062], [0.362, 2.428, 23.176], [8.13, 2.596, 20.32], [6.406, 6.097, 19.3], [5.101, 6.051, 21.021], [9.494, 9.425, 24.647], [8.199, 7.675, 24.274], [9.428, 4.067, 20.619], [7.052, 2.426, 24.696], [4.029, 0.888, 20.575], [3.989, 7.917, 20.61], [0.362, 9.428, 23.176], [1.188, 5.964, 19.146], [6.725, 4.179, 22.882], [-0.107, 7.641, 18.98], [5.671, 4.176, 19.342], [-0.171, 4.393, 18.859], [6.722, 7.677, 22.889], [2.948, 4.179, 24.284], [9.494, 5.926, 24.644], [8.198, 4.176, 24.272], [0.136, 5.881, 21.004], [3.909, 2.066, 14.599], [4.245, 5.93, 24.659], [2.964, 9.783, 20.058], [1.802, 5.93, 24.704], [4.104, 4.056, 20.595], [7.715, 7.675, 19.112], [5.186, 7.755, 19.066], [4.247, 9.431, 24.653], [5.608, 5.926, 23.18], [9.042, 5.889, 16.745], [6.498, 5.555, 17.33], [6.93, 7.672, 14.935], [7.183, 0.91, 15.2], [1.24, 2.338, 14.151], [6.099, 9.134, 15.676], [9.815, 4.533, 16.999], [2.841, 4.994, 19.483], [7.594, 9.949, 14.835], [4.345, 8.671, 15.687], [6.975, 4.173, 16.479], [2.708, 9.11, 16.181], [4.874, 1.395, 13.45], [2.636, 4.662, 14.594], [3.024, 3.195, 16.938], [6.994, 4.846, 14.935], [0.103, 1.6, 13.359], [8.229, 8.569, 14.476], [0.028, 0.325, 18.958], [6.405, 6.215, 14.449], [9.812, 3.709, 15.516], [2.107, 8.321, 17.531], [10.039, 9.074, 10.642], [1.544, 9.01, 14.939], [8.839, 2.984, 14.47], [3.815, 5.818, 16.766], [7.633, 0.604, 18.95], [2.672, 3.084, 13.862], [9.422, 2.631, 12.992], [0.059, 0.15, 13.425], [5.534, 2.29, 20.977], [2.672, 4.79, 16.388], [8.21, 3.55, 17.648]]}, "run_times": ["melt and quench of 2 cells with the learned potential PET-MAD, 64 runs (177 atoms): 2,160 to 5,797 s each on 4 vCPUs (AMD EPYC, Intel Xeon).", "r²SCAN relaxation, 128 runs (177 atoms): 133 to 955 s each on 16 vCPUs (AMD EPYC, Intel Xeon).", "HSE06 single point, 4 runs (177 atoms): 702 to 1,275 s each on 16 vCPUs (AMD EPYC, Intel Xeon)."]}